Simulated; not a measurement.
{"fragment": "SiClF", "formula": "SiClF", "face": "CoSi(100)", "about": "Part of a network of reactions for the thermal atomic layer deposition of CoSi on itself. The slab was cut from the crystal at rev-vdW-DF2's lattice (a = 4.419 Å), and is 7.5 Å thick, with its lowest 50% of atoms held and Co and Si outermost. In rev-vdW-DF2 it had the lowest surface energy, by only 1 to 3%, of 29 endings of 6 low-index faces that aren't polar, each in its smallest cell, at chemical potentials midway between those of the film's equilibria with its two neighbouring solids. In rev-vdW-DF2's tests of this slab with Cl, CO and an adatom, a finer k-mesh than the energies' moved an energy of adsorption by up to 0.008 eV (0.5%), a wider cell (where the site was the same) by 0.005 eV (0.3%), and more held layers by 0.01 eV (0.7%), where the percentages are of those energies' mean size. The clean slab has no moment in rev-vdW-DF2, but r²SCAN+rVV10 has a magnetic state that is 20 meV an atom lower, which isn't used.", "method": "Plane-wave PAW DFT. rev-vdW-DF2 made the structures and vibrations, from starts that learned potentials proposed, and r²SCAN+rVV10, optB88-vdW and RPBE are single points on those structures. optB88-vdW is close kin to rev-vdW-DF2, so their agreement shows little, and RPBE has no dispersion, so it binds large fragments too weakly. A star marks what is adsorbed. Each fragment is alone in its cell on a clean face, where a film that grows is crowded and rough. Energies are electronic, with no zero-point energy unless they say so. The slab is Co48Si48, with its lowest 48 atoms held, in a cell of 1.17 nm² by 25 Å, with a dipole correction. Its k-mesh is 2×2 shifted for structures and 3×3 for energies, which are extrapolated from a Gaussian smearing of 0.2 eV. Each energy had a search for lower electronic states. rev-vdW-DF2's also tested for a magnet, and the other methods have spin only where it found one. Free molecules and solids were relaxed in rev-vdW-DF2 too, in cells and meshes of their own, and each method has one cutoff for them and the slab. Atoms count as bonded within 1.22 times the sum of their covalent radii plus 0.1 Å, and hollows of different stacking aren't told apart. Wavenumbers are with the slab held still, so by the reduced mass the stretch of a bond to one of its atoms is too low, by up to about half where that atom is much the lighter.", "search": "The learned potential PET-MAD relaxed 112 starts, which were made by docking it at random sites. It then tried 64 changes to the lowest. Another learned potential relaxed 144 more starts. DFT relaxed 5 of the proposed structures.", "known_errors": ["Against 9 binding energies of H, O and small molecules on Ru, Rh and Ir, derived from measurements, the mean absolute error was 0.33 eV (29% of the mean size) in rev-vdW-DF2, 0.49 (43%) in r²SCAN+rVV10, 0.33 (29%) in optB88-vdW and 0.29 (25%) in RPBE. In rev-vdW-DF2, all of them were too strong. RPBE's error is mostly that of NH₃ and two alkanes, which it binds too weakly or not at all. In rev-vdW-DF2, 7 differences between them of over 0.2 eV (0.61 on average) were 25% off, and 100% had the right sign. So rev-vdW-DF2 missed our pass mark (0.2 eV and 25%, with differences under 50% off and 85% right in sign). Trends between faces are barely tested. No measured case had a halogen, a precursor or a large ligand, or was on Mo or a compound.", "A random 75 early fragments were searched again, about three times as hard and from another seed. In rev-vdW-DF2 that found a state over 0.1 eV lower (3% of a mean formation energy) in 6 of them, by at most 0.8 eV. The larger ones among them had had about 50 to 65 starts on PET-MAD, where later ones have 112."], "formation_energy_eV": {"reaction": "HF(g) + SiH4(g) + HCl(g) → SiClF* + 3 H2(g)", "rev-vdW-DF2": -2.88, "r²SCAN+rVV10": -3.12, "optB88-vdW": -2.83, "RPBE": -1.98, "range": "1.14 eV, 42% of their mean size (0.29 eV without RPBE)", "signs": "agree"}, "in_rev-vdW-DF2": {"bonded": "Si to 2 Co and 1 Si; Cl to 1 Co", "bonds_to_the_slab_Å": {"Si2–Co(s)": [2.25, 2.31], "Si2–Si(s)": [2.56], "Cl3–Co(s)": [2.39]}, "own_bonds_Å": {"F1–Si2": 1.62, "Si2–Cl3": 2.26}, "bader_charge_e": -0.06, "bader_charges_e": {"F1": -0.86, "Si2": 1.43, "Cl3": -0.63}, "work_function_eV": {"clean": 4.79, "with_it": 5.08}, "d_band_centre_of_the_bonded_atoms_when_clean_eV": -1.15, "largest_move_of_a_slab_atom_Å": 0.21, "wavenumbers_cm-1": "83 95 101 157 198 215 253 350 808", "poses_and_their_eV_above_it_on_the_structures_mesh": [["Si to 1 Co and 1 Si", 0.0], ["Si to 2 Co and 1 Si; Cl to 1 Co", 0.0], ["Si to 2 Co and 2 Si; Cl to 1 Co", 0.0], ["Si to 1 Co and 1 Si; Cl to 1 Co", 0.06]], "structure_Å": "F1 0.00 0.00 2.57; Si2 -0.44 -1.01 1.38; Cl3 0.57 -2.82 2.26; Co(s) 0.26 -1.17 -0.81; Si(s) -1.41 -2.84 -0.12; Co(s) -2.19 -0.66 0.01; Co(s) 0.77 -3.68 0.05"}, "run_times": ["a search for a fragment's poses with the learned potential PET-MAD (99 atoms): 483 s on 16 vCPUs (AMD EPYC).", "relaxations with a learned potential, and not DFT (99 atoms): 14 s on one shared H100.", "rev-vdW-DF2 relaxation of a slab, 6 runs (96 to 99 atoms): 26 to 325 s each on 16 vCPUs (AMD EPYC, Intel Xeon).", "rev-vdW-DF2 single point on a slab, with a search for lower electronic states, 4 runs (96 to 99 atoms): 18 to 1,655 s each on 16 vCPUs (AMD EPYC, Intel Xeon).", "r²SCAN+rVV10 single point on a slab, with a search for lower electronic states, 2 runs (96 to 99 atoms): 169 to 173 s each on 16 vCPUs (AMD EPYC).", "optB88-vdW single point on a slab, with a search for lower electronic states, 2 runs (96 to 99 atoms): 42 to 106 s each on 16 vCPUs (AMD EPYC, Intel Xeon).", "RPBE single point on a slab, with a search for lower electronic states, 2 runs (96 to 99 atoms): 36 to 60 s each on 16 vCPUs (AMD EPYC, Intel Xeon).", "rev-vdW-DF2 force constants of an adsorbate by finite differences in the DFT code (99 atoms): 305 s on 16 vCPUs (AMD EPYC)."]}